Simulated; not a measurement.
{"property": "how strain changes a hop's barrier", "host": "hcp Ru", "formula": "Ru", "defect": "Re on a site of Ru paired with a vacancy of Ru", "symbol": "Re_Ru–v_Ru", "method": "Plane-wave PAW DFT, in a supercell of 96 sites with 4×4×4 k-points, Methfessel–Paxton smearing of 0.2 eV and the defect's own symmetry, at 0 K and without vibrations, dispersion or spin–orbit coupling. The starts are the lowest form and the highest saddle of the lowest path for long-range travel that a search with elastic bands had found in r²SCAN, without strain and with an older build. That path keeps the vacancy within 3.8 Å of the guest. PBEsol relaxed the atoms to 0.005 eV/Å without strain, and to 0.01 at each strain of the series. The saddle, to twice those forces, came from a minimum-mode search on 2×2×2 k-points that tested its curvature and order once but not its ends, and was mostly followed by relaxations across that mode and our own Newton steps along it. r²SCAN and RPBE each moved the atoms again, without strain. Each method has its own lattice and elastic constants, and its cutoff's middle is 390 eV in PBEsol, 450 eV in r²SCAN and 390 eV in RPBE. Each relaxed cell was searched for lower electronic states of that symmetry. A strained one starts from the unstrained structure and magnetic order, so another form may come lower under strain. Dipoles come from the stress less the perfect supercell's, averaged over the defect's own symmetry.", "known_error": "This kind missed its check against measurements. The main methods missed five measured migration volumes, all small and four of them in metals, by 93% of their mean size on average, and one in its sign. PBEsol came within 15% on average of ten activation volumes of diffusion in Cu, Ag, Au and Al, but those are mostly the vacancy's formation. Five interstitials' anisotropies at rest in bcc metals came within 4% on average, though four were measured only as one range. No compound or saddle's anisotropy was checked. The k-mesh suits the barrier and the migration volume, in which its error mostly cancels, but is coarse for each state's own relaxation volume and dipole. ", "definitions": "Strain and stress are positive in tension. The conventional cell's a lies along x and its b in the plane of x and y, and tensors are listed as xx, yy, zz, yz, xz and xy. The elastic dipole is minus the formation energy's slope in the strain, with the atoms' chemical potentials fixed. The relaxation volume is that energy's slope in the pressure, where 1 Å³ is 6.24 meV/GPa. It's the crystal's change of volume at a fixed number of sites. An atom's listed neighbours are only its nearest, and may leave out bonds that are over about a tenth longer. So these volumes and the series leave out the new site that a vacancy's atom may take elsewhere, which its formation volume and enthalpy would include. The barrier is the saddle's energy over the lowest form's, which needn't lie beside it, and leaves out the defect's formation. The migration dipole is the saddle's less the mean over the lowest form's orientations, and a positive migration volume means that pressure raises the barrier. Under biaxial strain the crystal is a film on the named plane with a free face, and under uniaxial stress a bar along the named direction with free sides, both by linear elasticity. Slopes are for the printed orientation under each equivalent plane or direction. The series takes at each sign the one that lowers the energy most, as if the defect could turn, and does so for the form and the saddle separately, so it gives the easiest copy of this hop, which needn't be enough for long-range travel. The barrier's slopes hold only while a strain splits the lowest form's orientations by less than kT.", "notes": ["In this host the slopes under biaxial strain or uniaxial stress may depend on the k-mesh. In three of eight repeats on a finer k-mesh in non-cubic metals, a single defect's slope under biaxial strain or uniaxial stress moved by 12 to 17%, while its volume held.", "Another saddle on the path lay within 0.15 eV of this one, and could become the highest under strain.", "Another form lay within 0.15 eV of the lowest, and could fall below it under strain."], "host_crystal": {"space_group": "P6_3/mmc", "a_b_c_Å": {"PBEsol": [2.691, 2.691, 4.247], "r²SCAN": [2.704, 2.704, 4.262], "RPBE": [2.734, 2.734, 4.312]}, "volume_per_atom_Å3": {"PBEsol": 13.32, "r²SCAN": 13.49, "RPBE": 13.96}, "bulk_modulus_GPa": {"PBEsol": 347, "r²SCAN": 338, "RPBE": 296}, "elastic_constants_in_PBEsol_GPa": {"C11": 630, "C12": 203, "C13": 189, "C33": 711, "C44": 209, "C66": 214}}, "lowest_form": {"structure_in_PBEsol": {"point_group_within_0.04_Å": "m", "in_words": "One Re has 12 Ru at 2.62 to 2.70 Å, and lies on a site of Ru, which in the perfect crystal has 12 neighbours at a mean 2.66 Å. A site of Ru, which in the perfect crystal has 12 neighbours at a mean 2.66 Å, is empty, with 12 Ru at 2.60 to 2.69 Å from its middle.", "nearest_atoms_Å": ["Re -1.34 -0.78 -1.05", "Ru 1.35 -0.74 -1.06", "Ru 1.34 -0.74 3.17", "Ru 0.04 1.54 -1.06", "Ru 0.03 1.53 3.17", "Ru 2.65 1.53 -1.05", "Ru 2.66 1.53 3.17", "Ru 0.00 -1.55 1.06", "Ru -1.34 0.78 1.06", "Ru 0.01 -1.55 -3.18", "Ru -1.34 0.78 -3.18", "Ru -2.70 -1.56 1.05", "Ru -2.69 -1.55 -3.19", "Ru 4.02 0.77 1.05", "Ru 2.68 3.10 1.05", "Ru 2.68 -1.55 1.06", "Ru 0.00 3.10 1.06", "Ru -2.71 1.55 -1.07", "Ru -0.01 -3.12 -1.07", "Ru -4.04 -0.77 -1.07"]}, "Bader_charges_and_volumes_in_PBEsol": "Re +0.33 e and 13.8 Å³", "elastic_dipole_eV": {"PBEsol": [-6.5, -6.2, -6.2, -0.1, -0.1, -0.2], "r²SCAN": [-6.3, -6.0, -6.4, -0.1, -0.1, -0.3], "RPBE": [-5.7, -5.4, -5.4, -0.1, -0.1, -0.2]}, "relaxation_volume_Å3": {"PBEsol": -2.9, "r²SCAN": -3.0, "RPBE": -3.0}}, "saddle": {"structure_in_PBEsol": {"point_group_within_0.04_Å": "1", "in_words": "One Re has 9 Ru at 2.42 to 2.67 Å, and lies on a site of Ru, which in the perfect crystal has 12 neighbours at a mean 2.66 Å. One Ru lies between the sites, with 1 Re at 2.42 Å and 3 Ru at 2.45 to 2.47 Å. A site of Ru, which in the perfect crystal has 12 neighbours at a mean 2.66 Å, is empty, with 10 Ru at 2.59 to 2.80 Å and 1 Re at 2.75 Å from its middle. A site of Ru, which in the perfect crystal has 12 neighbours at a mean 2.66 Å, is empty, with 10 Ru at 2.59 to 2.81 Å and 1 Re at 2.80 Å from its middle.", "nearest_atoms_Å": ["Re -1.05 1.23 -0.85", "Ru 0.34 -0.39 0.29", "Ru 1.77 1.23 -0.85", "Ru -1.05 -2.06 1.42", "Ru 1.76 -2.06 1.42", "Ru -0.99 2.73 -2.92", "Ru -2.34 0.36 -2.90", "Ru 0.37 0.34 -2.86", "Ru 0.35 -1.18 3.43", "Ru -0.96 1.12 3.46", "Ru 1.67 -1.95 -2.90", "Ru 1.67 1.12 3.46", "Ru -0.96 -1.96 -2.90", "Ru -2.36 3.51 -0.78", "Ru -0.99 2.69 1.33", "Ru -3.69 1.15 -0.78", "Ru 3.00 0.35 1.33", "Ru 3.00 -1.18 -0.77", "Ru -2.29 0.35 1.33", "Ru -2.29 -1.19 -0.77"]}, "Bader_charges_and_volumes_in_PBEsol": "Re +0.31 e and 13.9 Å³; Ru +0.02 e and 16.2 Å³", "elastic_dipole_eV": {"PBEsol": [-5.4, 4.2, -1.3, -5.9, -0.4, 0.1], "r²SCAN": [-4.8, 4.2, -1.0, -5.5, -0.4, 0.0], "RPBE": [-4.5, 4.0, -0.5, -5.3, -0.3, 0.0]}, "relaxation_volume_Å3": {"PBEsol": -0.4, "r²SCAN": -0.2, "RPBE": -0.2}}, "hop": {"largest_moves_between_its_ends": "Ru by (0.0, 1.5, 2.1) Å", "barrier_eV": {"PBEsol": 2.48, "r²SCAN": 2.41, "RPBE": 2.22}, "migration_dipole_eV": {"PBEsol": [1.0, 10.5, 4.9, -5.9, -0.4, 0.1], "r²SCAN": [1.4, 10.4, 5.4, -5.5, -0.4, 0.0], "RPBE": [1.1, 9.5, 5.0, -5.3, -0.3, 0.0]}, "migration_volume_Å3": {"PBEsol": 2.5, "r²SCAN": 2.7, "RPBE": 2.8}, "slopes_of_the_barrier": {"meV_per_%_of_biaxial_strain": {"(0 0 1)": {"PBEsol": -89, "r²SCAN": -89, "RPBE": -80}}, "meV_per_%_of_strain_under_uniaxial_stress": {"[1 0 0]": {"PBEsol": 27, "r²SCAN": 24, "RPBE": 23}, "[1 1 0]": {"PBEsol": -64, "r²SCAN": -61, "RPBE": -57}, "[0 1 0]": {"PBEsol": -62, "r²SCAN": -61, "RPBE": -56}}}, "classical_rates_with_an_assumed_prefactor_of_1e13_per_s": {"at_400_°C": {"log10_of_hops_per_s": {"PBEsol": -5.6, "r²SCAN": -5.0, "RPBE": -3.6}, "factor_at_1_GPa_of_pressure": {"PBEsol": 0.76, "r²SCAN": 0.75, "RPBE": 0.74}, "range_of_the_methods_in_decades": 1.9}}}, "agreement_of_the_methods": "Each of the defect's volumes and slopes has 3 methods. Of the 6 that aren't close to zero, they agree on every sign, and their range is a median 11% of the largest size.", "series_in_PBEsol": {"hydrostatic_pressure": {"volume_change_%": [-1.5, 0.0, 1.5], "pressure_GPa": [5.41, 0.0, -5.01], "lowest_form": {"mean_distance_from_Re_to_its_12_nearest_Ru_Å": [2.652, 2.665, 2.678], "mean_distance_from_an_empty_site_of_Ru_to_its_neighbours_Å": [2.624, 2.641, 2.659]}, "saddle": {"mean_distance_from_Re_to_its_9_nearest_Ru_Å": [2.588, 2.6, 2.612], "mean_distance_from_an_empty_site_of_Ru_to_its_neighbours_less_any_that_has_left_its_site_Å": [2.673, 2.689, 2.705]}, "barrier_eV": [2.562, 2.478, 2.397]}, "biaxial_strain_on_(0 0 1)": {"strain_%": [-2.0, -1.0, 0.0, 1.0, 2.0], "stress_GPa": [-16.55, -7.79, 0.0, 6.87, 12.88], "volume_change_per_unit_strain": 1.47, "lowest_form": {"mean_distance_from_Re_to_its_12_nearest_Ru_Å": [2.639, 2.652, 2.665, 2.678, 2.692], "mean_distance_from_an_empty_site_of_Ru_to_its_neighbours_Å": [2.612, 2.626, 2.641, 2.656, 2.67]}, "saddle": {"mean_distance_from_Re_to_its_9_nearest_Ru_Å": [2.584, 2.592, 2.6, 2.609, 2.618], "mean_distance_from_an_empty_site_of_Ru_to_its_neighbours_less_any_that_has_left_its_site_Å": [2.659, 2.673, 2.689, 2.705, 2.721]}, "barrier_eV": [2.608, 2.558, 2.478, 2.383, 2.28]}, "uniaxial_stress_along_[1 0 0]_unless_another_is_named": {"strain_%": [-1.0, 0.0, 1.0], "stress_GPa": [-5.65, 0.0, 5.15], "volume_change_per_unit_strain": 0.54, "lowest_form": {"direction": ["[1 0 0]", null, "[0 1 0]"], "mean_distance_from_Re_to_its_12_nearest_Ru_Å": [2.66, 2.665, 2.67], "mean_distance_from_an_empty_site_of_Ru_to_its_neighbours_Å": [2.636, 2.641, 2.647]}, "saddle": {"direction": ["[1 0 0]", null, "[1 1 0]"], "mean_distance_from_Re_to_its_9_nearest_Ru_Å": [2.598, 2.6, 2.603], "mean_distance_from_an_empty_site_of_Ru_to_its_neighbours_less_any_that_has_left_its_site_Å": [2.683, 2.689, 2.694]}, "barrier_eV": [2.447, 2.478, 2.415]}}, "run_times": ["PBEsol relaxation and search for lower states of the perfect supercell, in the DFT code (96 atoms): 56 s on 32 vCPUs (AMD EPYC).", "PBEsol relaxation and search for lower states, in the DFT code (95 atoms): 354 s on 32 vCPUs (AMD EPYC).", "PBEsol relaxations and searches for lower states under strain of the perfect supercell, in the DFT code, 5 runs (96 atoms): 111 to 219 s each on 32 vCPUs (AMD EPYC).", "PBEsol relaxations and searches for lower states under strain, in the DFT code, 3 runs (95 atoms): 1,514 to 2,112 s each on 32 vCPUs (AMD EPYC, Intel Xeon).", "PBEsol saddle search, in the DFT code (95 atoms): 238 s on 32 vCPUs (AMD EPYC).", "PBEsol saddle search and search for lower states, in the DFT code (95 atoms): 547 s on 32 vCPUs (Intel Xeon).", "PBEsol saddle searches and searches for lower states under strain, in the DFT code, 3 runs (95 atoms): 757 to 2,255 s each on 32 vCPUs (AMD EPYC, Intel Xeon).", "r²SCAN relaxation and search for lower states of the perfect supercell, in the DFT code (96 atoms): 87 s on 32 vCPUs (AMD EPYC).", "r²SCAN relaxation and search for lower states, in the DFT code (95 atoms): 882 s on 32 vCPUs (Intel Xeon).", "r²SCAN saddle search and search for lower states, in the DFT code (95 atoms): 1,530 s on 32 vCPUs (AMD EPYC).", "RPBE relaxation and search for lower states of the perfect supercell, in the DFT code (96 atoms): 60 s on 32 vCPUs (AMD EPYC).", "RPBE relaxation and search for lower states, in the DFT code (95 atoms): 524 s on 32 vCPUs (Intel Xeon).", "RPBE saddle search and search for lower states, in the DFT code (95 atoms): 983 s on 32 vCPUs (Intel Xeon)."]}